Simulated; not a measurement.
{"formula": "PCl5", "space_group": "C2/m", "property": "band gap", "method": {"name": "HSE06, without phonons or spin–orbit coupling, but for the values that name the coupling", "program": "dft", "known_error": ""}, "notes": ["Coordinates of k are in the reciprocal axes of the conventional cell."], "structure": {"cell": {"a": 14.754, "b": 8.207, "c": 8.745, "beta": 122.63}, "sites": [["P", "2a", 0, 0, 0], ["P", "4i", 0.2356, 0, 0.7182], ["Cl", "2d", 0, 0.5, 0.5], ["Cl", "4i", 0.1629, 0, 0.0626], ["Cl", "4i", 0.2943, 0, 0.5636], ["Cl", "4i", 0.3561, 0, 0.9722], ["Cl", "8j", 0.0425, 0.1855, 0.2019], ["Cl", "8j", 0.1472, 0.1954, 0.6661]], "relaxed_in": "r²SCAN+rVV10", "starting_structure": "a calculated one from the Materials Project"}, "values": {"band_gap_eV": 3.14, "gap_type": "indirect", "valence_top_at": "zone-boundary point k = (0.5, 0.5, 0)", "conduction_bottom_at": "Γ", "least_direct_gap_eV": 3.19, "least_direct_gap_at": "Γ", "band_gap_with_spin_orbit_eV": 3.13}, "ground_state": {"method": "r²SCAN+rVV10", "program": "dft", "energy_above_hull_meV_per_atom": 0, "band_gap_eV": 2.31, "magnetic_order": "none"}, "notes_on_the_results": {"notes": ["The gap with spin–orbit coupling is HSE06's, less the 0.01 eV that the coupling takes from the gap in r²SCAN on this structure."]}, "run_times": {"this_property": ["HSE06 single point with band energies (18 atoms, 3×3×3 k-mesh, bands at 6 k-points): 27 s on 16 vCPUs (AMD EPYC).", "r²SCAN single point (18 atoms, 3×3×3 k-mesh): 10 s on 4 vCPUs (AMD EPYC).", "r²SCAN single point (18 atoms, 100 k-points): 10 s on 16 vCPUs (AMD EPYC).", "r²SCAN single point with band energies, 2 runs (18 atoms, 3×3×3 k-mesh): 8 s (bands at 28 k-points) and 12 s (bands at 74 k-points) on 16 vCPUs (AMD EPYC).", "r²SCAN+SOC single point with band energies (18 atoms, 3×3×3 k-mesh, with a search for the band edges over many further k-points): 16 s on 16 vCPUs (AMD EPYC).", "Together these used 20 vCPU-minutes.", "Of these, the runs added for a study of the band edges with spin–orbit coupling (methods run: r²SCAN, r²SCAN+SOC) used 13 vCPU-minutes.", "A calculation may also rest on runs that weren't added for it."]}}